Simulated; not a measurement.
{"pair": "N–Mn", "atomic_numbers": [7, 25], "series": ["Short-range repulsion between N and another atom", "Short-range repulsion between Mn and another atom"], "about": "The energy of two neutral atoms as they're pushed together, over that of the separate atoms in the same method. It sets how an ion scatters and slows in plasma etching, sputtering and implantation. Each value is that of the lowest electronic state found with the nuclei at rest. A real collision can be too fast to stay in that state, and can eject electrons, and in a solid the neighbours change the last few eV.", "method": "All-electron calculations in PySCF, spin-unrestricted, with scalar relativity (spin-free X2C), Gaussian nuclei, density fitting and no spin–orbit coupling. The basis is Dyall's uncontracted all-electron triple-zeta one, to which we added even-tempered diffuse functions, and d and f functions in its gaps. It has no counterpoise correction. Of the functionals, r²SCAN is the main one, and only ωB97M-V has a term for dispersion.", "search": "At each distance r²SCAN searched the spins and the numbers of filled σ, π, δ and φ orbitals, in the like double-zeta basis, with real orbitals and the symmetry C2v. It moved one electron at a time, tried the neighbouring distances' configurations and orbitals, and tried opposite spins on the two atoms. The other methods ranked up to twelve of its configurations within 2 eV of its lowest, in that basis. Its own lowest few and each of theirs were then run in the triple-zeta basis, where each method gives its lowest. They all start from r²SCAN's orbitals, so they can miss a state that it puts higher or lacks, as where Hartree–Fock would part the two spins further, or slide into another of the same symmetry. No solution's stability was tested, so one may be a saddle point, and too high. For each free atom, up to eight within 2 eV were run in every method. A d-block atom was also run from every high-spin filling of its s and d orbitals, and of their hybrids. Under about 100 eV, Hartree–Fock then made a like search of its own for the pair, and gives the lower of its two results. MP2 and CCSD(T) weren't run on that search's states.", "correlated_methods": "CCSD(T) is unrestricted MP2 in the triple-zeta basis, plus the difference between CCSD(T) and MP2 in the double-zeta one, without its highest empty orbitals. For the pair it's the lowest over the configurations that are lowest in r²SCAN, ωB97M-V or MP2. A run with an amplitude over 0.6 has broken down, and isn't counted, for the pair or for an atom. CCSD(T) also needs the same Hartree–Fock determinant in both bases. So under 100 eV it isn't given where a jump in the difference between their MP2 correlation energies suggests otherwise, as at about 0.2% of points. MP2 and CCSD(T) correlate all 32 electrons.", "formulas": "ZBL, Kr–C and Molière aren't calculations of this pair. They're the general screened Coulomb formulas that simulators of sputtering and implantation use, with the last two on Firsov's screening length, as in SDTrimSP's manual (Mutzke et al., report IPP 2019-02).", "numerical_checks": "A sample of 89 pairs was searched again, about twice as widely. Atoms with open d shells are the hardest to search, and there is one such atom in 39 of those pairs, and two in 14. Of the sample's 1845 distances, the second search was over 0.05 eV lower at 5 (at worst by 0.08 eV, for Mg–La at 2.2 Å, or 4% of its energy of 2.11 eV), and the first at 4 (at worst by 0.12 eV, for Br–Zr at 2 Å, or 7.1% of its energy of -1.67 eV). At 24 test geometries of 12 pairs, a much finer grid, exact integrals on the same density, and dropping fewer nearly dependent functions each moved r²SCAN's repulsion by at most 0.004 eV, and at most 0.7%.", "lab_check": "This sort of pair hasn't been checked against measurements, which we have only for pairs of noble gases. Pairs of noble gases missed our check against 26 curves of 14 pairs, which were fitted to the scattering of fast beams between 1954 and 1974, and mostly come from one review (Leonas, Sov. Phys. Usp. 15, 266 (1973)). At the middles of those curves, from 0.4 to 78 eV, r²SCAN's closest approach is off by a mean 5.4% (the mark was 5%, the signed mean is +3.7% and the worst 13%), CCSD(T)'s by 5.4% and the ZBL formula's by 9.7%. In its changes between pairs, of a mean 0.61 Å, r²SCAN is off by 21% (the mark was a third), with the right sign in 219 of the 222 over 0.1 Å.", "doubts": ["Some of these results are doubtful; see the notes after them."], "free_atoms_in_r²SCAN": {"N": {"spin": 3, "highest_filled_level_eV": -8.89}, "Mn": {"spin": 5, "highest_filled_level_eV": -4.55}}, "energies_eV": [{"distance_Å": 0.125, "r²SCAN": 8680.6, "LDA": 8670.8, "PBE0": 8680.1, "ωB97M-V": 8682.8, "Hartree–Fock": 8690.0, "MP2": 8681.8, "CCSD(T)": 8683.4, "ZBL": 8532.8, "Kr–C": 8753.9, "Molière": 8376.1}, {"distance_Å": 0.15, "r²SCAN": 6326.9, "LDA": 6317.3, "PBE0": 6326.4, "ωB97M-V": 6329.0, "Hartree–Fock": 6335.9, "MP2": 6328.4, "CCSD(T)": 6329.7, "ZBL": 6219.2, "Kr–C": 6398.5, "Molière": 6131.2}, {"distance_Å": 0.2, "r²SCAN": 3627.3, "LDA": 3618.7, "PBE0": 3626.7, "ωB97M-V": 3628.5, "Hartree–Fock": 3634.1, "MP2": 3627.5, "CCSD(T)": 3628.6, "ZBL": 3628.4, "Kr–C": 3772.7, "Molière": 3631.8}, {"distance_Å": 0.25, "r²SCAN": 2238.3, "LDA": 2230.9, "PBE0": 2237.9, "ωB97M-V": 2239.4, "Hartree–Fock": 2244.3, "MP2": 2238.0, "CCSD(T)": 2239.1, "ZBL": 2296.1, "Kr–C": 2423.3, "Molière": 2357.2}, {"distance_Å": 0.3, "r²SCAN": 1471.7, "LDA": 1464.8, "PBE0": 1471.3, "ωB97M-V": 1472.7, "Hartree–Fock": 1477.2, "MP2": 1471.1, "CCSD(T)": 1472.2, "ZBL": 1533.9, "Kr–C": 1645.5, "Molière": 1629.1}, {"distance_Å": 0.35, "r²SCAN": 1020.5, "LDA": 1014.1, "PBE0": 1020.1, "ωB97M-V": 1021.5, "Hartree–Fock": 1025.9, "MP2": 1020.1, "CCSD(T)": 1021.1, "ZBL": 1066.2, "Kr–C": 1161.7, "Molière": 1178.0}, {"distance_Å": 0.4, "r²SCAN": 733.2, "LDA": 727.3, "PBE0": 732.9, "ωB97M-V": 734.2, "Hartree–Fock": 738.9, "MP2": 733.1, "CCSD(T)": 734.1, "ZBL": 764.5, "Kr–C": 844.4, "Molière": 881.0}, {"distance_Å": 0.45, "r²SCAN": 532.6, "LDA": 527.0, "PBE0": 532.2, "ωB97M-V": 533.4, "Hartree–Fock": 538.4, "MP2": 532.6, "CCSD(T)": 533.7, "ZBL": 562.0, "Kr–C": 627.9, "Molière": 675.7}, {"distance_Å": 0.5, "r²SCAN": 385.8, "LDA": 380.5, "PBE0": 385.5, "ωB97M-V": 386.5, "Hartree–Fock": 391.7, "MP2": 385.9, "CCSD(T)": 386.9, "ZBL": 421.9, "Kr–C": 475.7, "Molière": 528.4}, {"distance_Å": 0.6, "r²SCAN": 201.1, "LDA": 196.4, "PBE0": 200.9, "ωB97M-V": 201.8, "Hartree–Fock": 207.7, "MP2": 200.7, "CCSD(T)": 202.5, "ZBL": 249.7, "Kr–C": 285.5, "Molière": 336.9}, {"distance_Å": 0.7, "r²SCAN": 105.2, "LDA": 101.5, "PBE0": 105.2, "ωB97M-V": 105.8, "Hartree–Fock": 111.4, "MP2": 104.0, "CCSD(T)": 106.6, "ZBL": 155.6, "Kr–C": 179.6, "Molière": 223.1}, {"distance_Å": 0.8, "r²SCAN": 55.88, "LDA": 52.87, "PBE0": 55.96, "ωB97M-V": 56.41, "Hartree–Fock": 62.3, "MP2": 55.26, "CCSD(T)": 57.23, "ZBL": 100.7, "Kr–C": 117.2, "Molière": 151.6}, {"distance_Å": 0.9, "r²SCAN": 29.86, "LDA": 27.05, "PBE0": 30.02, "ωB97M-V": 30.37, "Hartree–Fock": 36.62, "MP2": 29.64, "CCSD(T)": 31.23, "ZBL": 67.13, "Kr–C": 78.8, "Molière": 104.9}, {"distance_Å": 1.0, "r²SCAN": 15.38, "LDA": 12.7, "PBE0": 15.67, "ωB97M-V": 15.95, "Hartree–Fock": 22.66, "MP2": 15.22, "CCSD(T)": 16.8, "ZBL": 45.81, "Kr–C": 54.22, "Molière": 73.55}, {"distance_Å": 1.1, "r²SCAN": 6.951, "LDA": 4.353, "PBE0": 7.391, "ωB97M-V": 7.653, "Hartree–Fock": 14.85, "MP2": 6.764, "CCSD(T)": 8.396, "ZBL": 31.87, "Kr–C": 38.02, "Molière": 52.12}, {"distance_Å": 1.2, "r²SCAN": 2.053, "LDA": -0.485, "PBE0": 2.649, "ωB97M-V": 2.912, "Hartree–Fock": 10.08, "MP2": 1.724, "CCSD(T)": 3.476, "ZBL": 22.54, "Kr–C": 27.07, "Molière": 37.26}, {"distance_Å": 1.3, "r²SCAN": -0.593, "LDA": -3.081, "PBE0": 0.142, "ωB97M-V": 0.424, "Hartree–Fock": 6.861, "MP2": -0.533, "CCSD(T)": 0.748, "ZBL": 16.18, "Kr–C": 19.51, "Molière": 26.82}, {"distance_Å": 1.4, "r²SCAN": -1.957, "LDA": -4.225, "PBE0": -1.178, "ωB97M-V": -0.673, "Hartree–Fock": 4.447, "MP2": 0.045, "CCSD(T)": -0.468, "ZBL": 11.76, "Kr–C": 14.21, "Molière": 19.42}], "closest_approach": {"about": "The turning point of a head-on collision with that energy in the centre-of-mass frame, by interpolating each method's energies.", "values": [{"energy_eV": 1, "distance_Å": {"r²SCAN": 1.233, "LDA": 1.162, "PBE0": 1.258, "ωB97M-V": 1.269, "MP2": 1.218, "CCSD(T)": 1.287, "ZBL": 2.318, "Kr–C": 2.318, "Molière": 2.38}, "formulas'_errors_in_%_of_r²SCAN's_distance": {"ZBL": 88.1, "Kr–C": 88.1, "Molière": 93.1}, "of_the_methods_but_Hartree–Fock": {"spread_in_%_of_r²SCAN's_distance": 10.1, "against_ZBL": "all stop the atoms closer together"}}, {"energy_eV": 3, "distance_Å": {"r²SCAN": 1.175, "LDA": 1.123, "PBE0": 1.19, "ωB97M-V": 1.197, "MP2": 1.168, "CCSD(T)": 1.213, "ZBL": 1.875, "Kr–C": 1.924, "Molière": 2.007}, "formulas'_errors_in_%_of_r²SCAN's_distance": {"ZBL": 59.6, "Kr–C": 63.7, "Molière": 70.7}, "of_the_methods_but_Hartree–Fock": {"spread_in_%_of_r²SCAN's_distance": 7.7, "against_ZBL": "all stop the atoms closer together"}}, {"energy_eV": 10, "distance_Å": {"r²SCAN": 1.057, "LDA": 1.027, "PBE0": 1.062, "ωB97M-V": 1.066, "Hartree–Fock": 1.202, "MP2": 1.056, "CCSD(T)": 1.076, "ZBL": 1.452, "Kr–C": 1.514, "Molière": 1.611}, "formulas'_errors_in_%_of_r²SCAN's_distance": {"ZBL": 37.4, "Kr–C": 43.2, "Molière": 52.3}, "of_the_methods_but_Hartree–Fock": {"spread_in_%_of_r²SCAN's_distance": 4.7, "against_ZBL": "all stop the atoms closer together"}}, {"energy_eV": 30, "distance_Å": {"r²SCAN": 0.899, "LDA": 0.885, "PBE0": 0.9, "ωB97M-V": 0.902, "Hartree–Fock": 0.94, "MP2": 0.898, "CCSD(T)": 0.907, "ZBL": 1.117, "Kr–C": 1.169, "Molière": 1.266}, "formulas'_errors_in_%_of_r²SCAN's_distance": {"ZBL": 24.2, "Kr–C": 30.0, "Molière": 40.7}, "of_the_methods_but_Hartree–Fock": {"spread_in_%_of_r²SCAN's_distance": 2.4, "against_ZBL": "all stop the atoms closer together"}}, {"energy_eV": 100, "distance_Å": {"r²SCAN": 0.708, "LDA": 0.702, "PBE0": 0.708, "ωB97M-V": 0.709, "Hartree–Fock": 0.718, "MP2": 0.706, "CCSD(T)": 0.71, "ZBL": 0.802, "Kr–C": 0.839, "Molière": 0.913}, "formulas'_errors_in_%_of_r²SCAN's_distance": {"ZBL": 13.2, "Kr–C": 18.5, "Molière": 29.0}, "of_the_methods_but_Hartree–Fock": {"spread_in_%_of_r²SCAN's_distance": 1.1, "against_ZBL": "all stop the atoms closer together"}}, {"energy_eV": 300, "distance_Å": {"r²SCAN": 0.538, "LDA": 0.536, "PBE0": 0.538, "ωB97M-V": 0.539, "Hartree–Fock": 0.542, "MP2": 0.538, "CCSD(T)": 0.539, "ZBL": 0.564, "Kr–C": 0.59, "Molière": 0.627}, "formulas'_errors_in_%_of_r²SCAN's_distance": {"ZBL": 4.7, "Kr–C": 9.5, "Molière": 16.5}, "of_the_methods_but_Hartree–Fock": {"spread_in_%_of_r²SCAN's_distance": 0.6, "against_ZBL": "all stop the atoms closer together"}}, {"energy_eV": 1000, "distance_Å": {"r²SCAN": 0.3529, "LDA": 0.352, "PBE0": 0.3529, "ωB97M-V": 0.3531, "Hartree–Fock": 0.3537, "MP2": 0.3529, "CCSD(T)": 0.353, "ZBL": 0.3593, "Kr–C": 0.373, "Molière": 0.3776}, "formulas'_errors_in_%_of_r²SCAN's_distance": {"ZBL": 1.8, "Kr–C": 5.7, "Molière": 7.0}, "of_the_methods_but_Hartree–Fock": {"spread_in_%_of_r²SCAN's_distance": 0.3, "against_ZBL": "all stop the atoms closer together"}}, {"energy_eV": 3000, "distance_Å": {"r²SCAN": 0.2189, "LDA": 0.2186, "PBE0": 0.2189, "ωB97M-V": 0.2189, "Hartree–Fock": 0.2191, "MP2": 0.2189, "CCSD(T)": 0.2189, "ZBL": 0.2199, "Kr–C": 0.2249, "Molière": 0.2211}, "formulas'_errors_in_%_of_r²SCAN's_distance": {"ZBL": 0.5, "Kr–C": 2.8, "Molière": 1.0}, "of_the_methods_but_Hartree–Fock": {"spread_in_%_of_r²SCAN's_distance": 0.1, "against_ZBL": "all stop the atoms closer together"}}]}, "momentum_transfer_cross_section": {"about": "The classical scattering integral of 1 − cos θ over the impact area, at that energy in the centre-of-mass frame, by our own quadrature. A calculated curve counts only where it's positive, so the pair's attraction is left out. The nuclear stopping is the energy that the moving atom loses to one at rest, integrated over the impact area, and so is that area times half its loss in a head-on collision. It's for the elements' mean masses, and leaves out electronic stopping.", "values": [{"energy_eV": 100, "area_Å²": {"r²SCAN": 1.85, "LDA": 1.82, "PBE0": 1.85, "ωB97M-V": 1.86, "MP2": 1.85, "CCSD(T)": 1.86, "ZBL": 2.51, "Kr–C": 2.75, "Molière": 3.27}, "formulas'_errors_in_%_of_r²SCAN's_area": {"ZBL": 35.3, "Kr–C": 48.6, "Molière": 76.3}, "nuclear_stopping": {"N on Mn": {"energy_in_the_laboratory_eV": 125, "eV_Å²": {"r²SCAN": 75.3, "ZBL": 102.0}}, "Mn on N": {"energy_in_the_laboratory_eV": 492, "eV_Å²": {"r²SCAN": 295.0, "ZBL": 400.0}}}}, {"energy_eV": 300, "area_Å²": {"r²SCAN": 1.12, "LDA": 1.11, "PBE0": 1.12, "ωB97M-V": 1.12, "MP2": 1.11, "CCSD(T)": 1.12, "ZBL": 1.29, "Kr–C": 1.42, "Molière": 1.65}, "formulas'_errors_in_%_of_r²SCAN's_area": {"ZBL": 15.9, "Kr–C": 27.1, "Molière": 48.0}, "nuclear_stopping": {"N on Mn": {"energy_in_the_laboratory_eV": 376, "eV_Å²": {"r²SCAN": 136.0, "ZBL": 158.0}}, "Mn on N": {"energy_in_the_laboratory_eV": 1477, "eV_Å²": {"r²SCAN": 534.0, "ZBL": 619.0}}}}, {"energy_eV": 1000, "area_Å²": {"r²SCAN": 0.539, "LDA": 0.535, "PBE0": 0.538, "ωB97M-V": 0.539, "MP2": 0.539, "CCSD(T)": 0.539, "ZBL": 0.559, "Kr–C": 0.608, "Molière": 0.654}, "formulas'_errors_in_%_of_r²SCAN's_area": {"ZBL": 3.7, "Kr–C": 12.8, "Molière": 21.4}, "nuclear_stopping": {"N on Mn": {"energy_in_the_laboratory_eV": 1255, "eV_Å²": {"r²SCAN": 219.0, "ZBL": 227.0}}, "Mn on N": {"energy_in_the_laboratory_eV": 4922, "eV_Å²": {"r²SCAN": 858.0, "ZBL": 890.0}}}}, {"energy_eV": 3000, "area_Å²": {"r²SCAN": 0.222, "LDA": 0.222, "PBE0": 0.222, "ωB97M-V": 0.223, "MP2": 0.222, "CCSD(T)": 0.222, "ZBL": 0.227, "Kr–C": 0.242, "Molière": 0.241}, "formulas'_errors_in_%_of_r²SCAN's_area": {"ZBL": 2.2, "Kr–C": 8.7, "Molière": 8.3}, "nuclear_stopping": {"N on Mn": {"energy_in_the_laboratory_eV": 3765, "eV_Å²": {"r²SCAN": 271.0, "ZBL": 277.0}}, "Mn on N": {"energy_in_the_laboratory_eV": 14767, "eV_Å²": {"r²SCAN": 1060.0, "ZBL": 1090.0}}}}]}, "electronic_states": {"about": "In r²SCAN. The screening is the energy as a share of the bare nuclei's repulsion. The spin is the excess of electrons with one spin over those with the other, or 2S. Where S² is well over S(S + 1), the determinant mixes several spin states, and its spin needn't be the true ground state's. Other methods' spins are given where their lowest configuration's differs. A dipole is positive if the second atom's end is. The next configuration's energy is over the lowest's, and is given only where one that was run lies within 1 eV. It has to differ in its numbers of σ, π, δ or φ electrons, or of doubly filled orbitals.", "values": [{"distance_Å": 0.125, "screening": 0.431, "electrons": "15 σ, 13 π, 4 δ", "spin": 2, "S²": 2.0, "highest_filled_level_eV": -3.85, "dipole_D": -0.67, "spin_in_other_methods": {"ωB97M-V": 0, "CCSD(T)": 0}, "next_configuration_eV": 0.4, "starts_tried": 10}, {"distance_Å": 0.15, "screening": 0.377, "electrons": "15 σ, 13 π, 4 δ", "spin": 2, "S²": 2.0, "highest_filled_level_eV": -3.79, "dipole_D": -0.55, "spin_in_other_methods": {"LDA": 0, "ωB97M-V": 0, "CCSD(T)": 0}, "next_configuration_eV": 0.36, "starts_tried": 12}, {"distance_Å": 0.2, "screening": 0.288, "electrons": "16 σ, 12 π, 4 δ", "spin": 0, "S²": 0.0, "highest_filled_level_eV": -3.71, "dipole_D": -2.81, "spin_in_other_methods": {"Hartree–Fock": 2}, "next_configuration_eV": 0.05, "starts_tried": 11}, {"distance_Å": 0.25, "screening": 0.222, "electrons": "16 σ, 12 π, 4 δ", "spin": 0, "S²": 0.0, "highest_filled_level_eV": -3.8, "dipole_D": -2.23, "spin_in_other_methods": {"Hartree–Fock": 2}, "next_configuration_eV": 0.4, "starts_tried": 11}, {"distance_Å": 0.3, "screening": 0.175, "electrons": "16 σ, 12 π, 4 δ", "spin": 0, "S²": 0.0, "highest_filled_level_eV": -3.91, "dipole_D": -2.0, "spin_in_other_methods": {"Hartree–Fock": 2}, "next_configuration_eV": 0.46, "starts_tried": 8}, {"distance_Å": 0.35, "screening": 0.142, "electrons": "16 σ, 12 π, 4 δ", "spin": 0, "S²": 0.0, "highest_filled_level_eV": -3.96, "dipole_D": -2.09, "spin_in_other_methods": {"Hartree–Fock": 2}, "next_configuration_eV": 0.35, "starts_tried": 11}, {"distance_Å": 0.4, "screening": 0.116, "electrons": "16 σ, 12 π, 4 δ", "spin": 0, "S²": 0.0, "highest_filled_level_eV": -3.93, "dipole_D": -2.5, "spin_in_other_methods": {"Hartree–Fock": 2}, "next_configuration_eV": 0.18, "starts_tried": 11}, {"distance_Å": 0.45, "screening": 0.0951, "electrons": "16 σ, 12 π, 4 δ", "spin": 0, "S²": 0.0, "highest_filled_level_eV": -3.88, "dipole_D": -3.06, "spin_in_other_methods": {"Hartree–Fock": 2}, "next_configuration_eV": 0.03, "starts_tried": 11}, {"distance_Å": 0.5, "screening": 0.0766, "electrons": "15 σ, 13 π, 4 δ", "spin": 2, "S²": 2.0, "highest_filled_level_eV": -3.38, "dipole_D": -1.6, "spin_in_other_methods": {"LDA": 0, "PBE0": 0, "ωB97M-V": 0, "MP2": 0, "CCSD(T)": 0}, "next_configuration_eV": 0.08, "starts_tried": 13}, {"distance_Å": 0.6, "screening": 0.0479, "electrons": "16 σ, 12 π, 4 δ", "spin": 2, "S²": 2.0, "highest_filled_level_eV": -3.12, "dipole_D": -3.18, "spin_in_other_methods": {"LDA": 0, "ωB97M-V": 0}, "next_configuration_eV": 0.03, "starts_tried": 18}, {"distance_Å": 0.7, "screening": 0.0292, "electrons": "17 σ, 12 π, 3 δ", "spin": 2, "S²": 2.0, "highest_filled_level_eV": -3.13, "dipole_D": -3.04, "spin_in_other_methods": {"LDA": 0, "MP2": 0}, "next_configuration_eV": 0.48, "starts_tried": 18}, {"distance_Å": 0.8, "screening": 0.0177, "electrons": "17 σ, 12 π, 3 δ", "spin": 2, "S²": 2.0, "highest_filled_level_eV": -3.27, "dipole_D": -2.83, "spin_in_other_methods": {"MP2": 0}, "starts_tried": 19}, {"distance_Å": 0.9, "screening": 0.0107, "electrons": "17 σ, 12 π, 3 δ", "spin": 2, "S²": 2.0, "highest_filled_level_eV": -3.52, "dipole_D": -2.21, "starts_tried": 18}, {"distance_Å": 1.0, "screening": 0.0061, "electrons": "17 σ, 12 π, 3 δ", "spin": 2, "S²": 2.0, "highest_filled_level_eV": -3.81, "dipole_D": -1.34, "starts_tried": 21}, {"distance_Å": 1.1, "screening": 0.00303, "electrons": "17 σ, 12 π, 3 δ", "spin": 2, "S²": 2.01, "highest_filled_level_eV": -3.82, "dipole_D": -0.38, "starts_tried": 19}, {"distance_Å": 1.2, "screening": 0.000977, "electrons": "17 σ, 12 π, 3 δ", "spin": 2, "S²": 2.01, "highest_filled_level_eV": -3.91, "dipole_D": 0.55, "spin_in_other_methods": {"Hartree–Fock": 4}, "next_configuration_eV": 0.67, "starts_tried": 36}, {"distance_Å": 1.3, "screening": -0.000306, "electrons": "17 σ, 12 π, 3 δ", "spin": 2, "S²": 2.02, "highest_filled_level_eV": -3.98, "dipole_D": 1.39, "spin_in_other_methods": {"Hartree–Fock": 4}, "next_configuration_eV": 0.24, "starts_tried": 38}, {"distance_Å": 1.4, "screening": -0.00109, "electrons": "17 σ, 13 π, 2 δ", "spin": 4, "S²": 6.12, "highest_filled_level_eV": -4.41, "dipole_D": 2.39, "spin_in_other_methods": {"LDA": 2, "MP2": 2}, "next_configuration_eV": 0.17, "starts_tried": 36}]}, "convergence_with_the_basis": [{"distance_Å": 0.2, "r²SCAN_eV": {"double_zeta": 3644.4, "triple_zeta": 3627.3, "quadruple_zeta": 3626.7}, "triple_over_quadruple_in_%": 0.0}, {"distance_Å": 0.5, "r²SCAN_eV": {"double_zeta": 393.3, "triple_zeta": 385.8, "quadruple_zeta": 385.2}, "triple_over_quadruple_in_%": 0.2}, {"distance_Å": 0.9, "r²SCAN_eV": {"double_zeta": 30.96, "triple_zeta": 29.86, "quadruple_zeta": 29.75}, "triple_over_quadruple_in_%": 0.4}, {"distance_Å": 1.2, "r²SCAN_eV": {"double_zeta": 2.334, "triple_zeta": 2.053, "quadruple_zeta": 2.012}, "triple_over_quadruple_in_%": 2.0}], "against_VASP": {"about": "How close VASP's PAW files can come. These are other runs than those above: r²SCAN without spin and with Fermi smearing of 0.3 eV, for the pair and its atoms, so that both codes treat spin and occupations alike. The values are free energies. VASP had its PBE-made files, a cubic box of 11 Å and the stated cutoff. Its error is against PySCF with all electrons, and includes those of its frozen cores, its overlapping spheres, its cutoff and its box, and that of PySCF's basis. The box's reached 3.5% in tests with Cs, at 3 eV. VASP's error is given as a percentage only where the all-electron repulsion is over 3 eV. A null is a run that didn't converge or finish, as VASP's may not where its spheres overlap far.", "values": [{"distance_Å": 0.6, "all_electrons_eV": 193.2, "VASP_eV": {"N and Mn at 400 eV": 150.2, "N and Mn_pv at 400 eV": 240.6, "N_h_GW and Mn_sv_GW at 900 eV": 220.2}, "error_in_%": {"N and Mn at 400 eV": -22.2, "N and Mn_pv at 400 eV": 24.5, "N_h_GW and Mn_sv_GW at 900 eV": 14.0}}, {"distance_Å": 0.7, "all_electrons_eV": 97.26, "VASP_eV": {"N and Mn at 400 eV": 85.14, "N and Mn_pv at 400 eV": 132.5, "N_h_GW and Mn_sv_GW at 900 eV": 110.1}, "error_in_%": {"N and Mn at 400 eV": -12.5, "N and Mn_pv at 400 eV": 36.3, "N_h_GW and Mn_sv_GW at 900 eV": 13.3}}, {"distance_Å": 0.8, "all_electrons_eV": 48.21, "VASP_eV": {"N and Mn at 400 eV": 46.49, "N and Mn_pv at 400 eV": 71.18, "N_h_GW and Mn_sv_GW at 900 eV": 53.57}, "error_in_%": {"N and Mn at 400 eV": -3.6, "N and Mn_pv at 400 eV": 47.6, "N_h_GW and Mn_sv_GW at 900 eV": 11.1}}, {"distance_Å": 0.9, "all_electrons_eV": 22.36, "VASP_eV": {"N and Mn at 400 eV": 23.46, "N and Mn_pv at 400 eV": 36.34, "N_h_GW and Mn_sv_GW at 900 eV": 24.37}, "error_in_%": {"N and Mn at 400 eV": 4.9, "N and Mn_pv at 400 eV": 62.5, "N_h_GW and Mn_sv_GW at 900 eV": 9.0}}, {"distance_Å": 1.0, "all_electrons_eV": 7.983, "VASP_eV": {"N and Mn at 400 eV": 9.64, "N and Mn_pv at 400 eV": 16.13, "N_h_GW and Mn_sv_GW at 900 eV": 8.711}, "error_in_%": {"N and Mn at 400 eV": 20.8, "N and Mn_pv at 400 eV": 102.0, "N_h_GW and Mn_sv_GW at 900 eV": 9.1}}, {"distance_Å": 1.1, "all_electrons_eV": -0.388, "VASP_eV": {"N and Mn at 400 eV": 1.197, "N and Mn_pv at 400 eV": 4.062, "N_h_GW and Mn_sv_GW at 900 eV": -0.121}}, {"distance_Å": 1.2, "all_electrons_eV": -5.243, "VASP_eV": {"N and Mn at 400 eV": -3.994, "N and Mn_pv at 400 eV": -2.986, "N_h_GW and Mn_sv_GW at 900 eV": -5.128}}, {"distance_Å": 1.3, "all_electrons_eV": -7.853, "VASP_eV": {"N and Mn at 400 eV": -7.012, "N and Mn_pv at 400 eV": -6.776, "N_h_GW and Mn_sv_GW at 900 eV": -7.785}}, {"distance_Å": 1.4, "all_electrons_eV": -9.004, "VASP_eV": {"N and Mn at 400 eV": -8.51, "N and Mn_pv at 400 eV": -8.502, "N_h_GW and Mn_sv_GW at 900 eV": -8.958}}, {"distance_Å": 1.5, "all_electrons_eV": -9.238, "VASP_eV": {"N and Mn at 400 eV": -8.973, "N and Mn_pv at 400 eV": -8.998, "N_h_GW and Mn_sv_GW at 900 eV": -9.206}}, {"distance_Å": 1.6, "all_electrons_eV": -8.928, "VASP_eV": {"N and Mn at 400 eV": -8.794, "N and Mn_pv at 400 eV": -8.806, "N_h_GW and Mn_sv_GW at 900 eV": -8.906}}, {"distance_Å": 1.8, "all_electrons_eV": -7.568, "VASP_eV": {"N and Mn at 400 eV": -7.533, "N and Mn_pv at 400 eV": -7.527, "N_h_GW and Mn_sv_GW at 900 eV": -7.556}}]}, "notes_on_the_results": {"doubts": ["At 1.1, 1.2 Å MP2 is over 1.5 eV and over 10% from CCSD(T), so its second order isn't enough there."]}, "run_times": ["a free atom's levels in PySCF, in r²SCAN and then Hartree–Fock, to choose its frozen core, 2 runs (1 atoms): 2 to 7 s each on 16 vCPUs (AMD EPYC).", "all-electron runs of a free atom in PySCF: a search of its configurations in r²SCAN, and then LDA, PBE0, ωB97M-V, Hartree–Fock, MP2 and CCSD(T), 2 runs (1 atoms): 9 to 100 s each on 16 vCPUs (AMD EPYC, Intel Xeon).", "all-electron runs of the pair at each distance in PySCF: a search of its configurations in r²SCAN, and then LDA, PBE0, ωB97M-V, Hartree–Fock, MP2 and CCSD(T) (2 atoms): 4,111 s on 16 vCPUs (AMD EPYC).", "a search of the pair's configurations, in all-electron Hartree–Fock in PySCF (2 atoms): 216 s on 16 vCPUs (Intel Xeon).", "all-electron runs of a free atom in PySCF, from each high-spin filling of its s and d orbitals: r²SCAN, LDA, PBE0, ωB97M-V, Hartree–Fock, MP2 and CCSD(T) (1 atoms): 86 s on 16 vCPUs (AMD EPYC).", "all-electron r²SCAN single points without spin in PySCF, of the pair and its atoms (2 atoms): 97 s on 16 vCPUs (AMD EPYC)."]}